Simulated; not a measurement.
{"title": "Later ligand exchange, on hydroxylated monoclinic ZrO₂(-111), with 4.5 bridging OH per nm²: first Zr(NMe₂)₄ binds at O–H and loses NMe₂ as HNMe₂; then the grafted group loses NMe₂ as HNMe₂ to another O–H; and in this step the grafted group loses NMe₂ as HNMe₂ to another O–H", "sort": "later ligand exchange", "process": "Steps of this sort occur in a precursor's half-cycle of atomic layer deposition. These molecules and this surface are one of many combinations that were calculated for comparison, and need not be a working process.", "equation": "O–H* + (O)₂Zr(NMe₂)₂* → (O)₃Zr(NMe₂)* + HNMe₂", "notation": "A star marks what is bound to the surface. The atoms before a grafted atom count the surface's hydrogens that its ligands have taken, and it may be bonded to more. NMe₂ is dimethylamido.", "surface": "hydroxylated monoclinic ZrO₂(-111), with 4.5 bridging OH per nm², carrying the product of O–H* + Zr(NMe₂)₄ → O–Zr(NMe₂)₃* + HNMe₂, and then of O–H* + O–Zr(NMe₂)₃* → (O)₂Zr(NMe₂)₂* + HNMe₂. As first prepared, its Zr atom was bonded to four O of the face's own", "molecules": ["Zr(NMe₂)₄, tetrakis(dimethylamido)zirconium (TDMAZ)", "HNMe₂, dimethylamine"], "series": [{"series": "on several surfaces: first Zr(NMe₂)₄ binds at X–H and loses NMe₂ as HNMe₂; then the grafted group loses NMe₂ as HNMe₂ to another X–H; and in this step the grafted group loses NMe₂ as HNMe₂ to another X–H", "what_changes": "the surface", "here": "hydroxylated monoclinic ZrO₂(-111), with 4.5 bridging OH per nm²"}, {"series": "on hydroxylated monoclinic ZrO₂(-111), with 4.5 bridging OH per nm²: first ZrL₄ binds at O–H and loses L as HL; then the grafted group loses L as HL to another O–H; and in this step the grafted group loses L as HL to another O–H", "what_changes": "the ligand L", "here": "NMe₂"}, {"series": "on hydroxylated monoclinic ZrO₂(-111), with 4.5 bridging OH per nm²: first a precursor of Zr binds at O–H and loses NMe₂ as HNMe₂; then the grafted group loses NMe₂ as HNMe₂ to another O–H; and in this step the grafted group loses NMe₂ as HNMe₂ to another O–H", "what_changes": "the rest of the precursor", "here": "Zr(NMe₂)₄"}, {"series": "on hydroxylated monoclinic ZrO₂(-111), with 4.5 bridging OH per nm²: Zr(NMe₂)₄ loses one NMe₂ after another, the first as it arrives from the gas", "what_changes": "the number of ligands already lost", "here": 2}], "method": {"slab": "The slab was cut from the bulk crystal, with 3 trilayers, of which the lowest is held. Water was split on it, at places that were sought with the learned potential PET-MAD and ranked in r²SCAN+rVV10. Its back has the same ending, which is held too. The cell has r²SCAN+rVV10's own lattice constants. Every OH bridges two Zr, whereas half of those on the like face of HfO₂ are terminal, so the two differ in their sites as well as their cation. For this record DFT relaxed all but the 45 held atoms of the slab's 143 (Zr₃₇C₄H₂₂N₂O₇₈), in a periodic cell of 11.97 by 12.18 Å at 114° (1.33 nm²) that is 27.5 Å high.", "dft": "Plane-wave PAW DFT in our DFT code, with a cutoff of 540 eV (around which the plane waves fade out), the Γ point alone, Gaussian smearing of 0.01 eV and a dipole correction. Each gas is one molecule in a box, at the same cutoff. Structures were converged on r²SCAN+rVV10's own forces, to 0.03 eV/Å unless a doubt says otherwise, by our optimiser, in which a learned potential only chooses the next point. Each energy is then a single point with a search for lower electronic states, magnetic ones included. The values in HSE06-D3(BJ), rev-vdW-DF2, RPBE and ωB97M-V are such single points on r²SCAN+rVV10's structures, and not those methods' own minima or saddles. RPBE has no dispersion term, so can put a state that dispersion binds, as it does a large adsorbed molecule, far too high.", "search": "Paths were searched with the potential PET-MAD (PET-MAD-S 1.6, learned from r²SCAN without spin), with D3(BJ) added. From 8 choices of reacting atoms it relaxed 193 poses with the bonds half made, tried to climb from 32 of them to saddles, and drove the bonds from 20 other starts, and found 27 paths, repeats included. The choices were of these sorts: at an OH bonded to two Zr, with that group's own hydrogen; at an O atom bonded to three Zr, with the proton of a neighbour, an OH bonded to two Zr; with the proton of an OH bonded to two Zr, the Zr keeping the bonds that it has. A second learned potential made 160 further searches for saddles. 5 of the lowest paths were then tried in DFT. The record gives one that runs downhill from the gas if there is one, and otherwise the lowest, preferring those without side reactions. Each saddle has a negative curvature in DFT, and was followed down on both sides. A lower path, or another reaction altogether, may exist.", "zero_point_terms": "They are harmonic, from the vibrations of 19 atoms at and around the reacting bonds, with all the others held. Each is for r²SCAN+rVV10's own states, and needn't suit a method whose value is between others.", "warnings": "The optimiser's points go through the program's interface for dynamics, which can warn of a trajectory's energy whenever the search jumps to an unrelated structure. A real change of electronic state at a given structure shows against its single point, and is then listed as a doubt."}, "known_errors": ["This sort of step missed our check against measurements. Against 4 measured apparent activation energies, of silanes with silica's OH and of water with Al–CH₃, with zero-point terms added, r²SCAN+rVV10 was off by 0.27 eV on average (31% of their mean size), and too low in 2. On the same structures the error was 0.26 eV (30%) in HSE06-D3(BJ), 0.28 eV (33%) in rev-vdW-DF2, 0.48 eV (56%) in RPBE. Of 5 differences over 0.3 eV between those cases, r²SCAN+rVV10 had the right sign in 3, and was off by 0.45 eV (55%) on average. One reference was measured in supercritical CO₂, and one is our slope through two measured rates. No barrier of a metal precursor, or on a nitride, was checked. As a rough test of energies, one molecule's ligand exchanges in r²SCAN+rVV10 released this share of a whole cycle's measured heat, which includes the film's condensation: 72% for Al₂O₃.", "In 97 random steps of this kind, searched with one potential, a second search with twice the tries found a path more than 0.1 eV lower, or one with no barrier, in 16, where barriers averaged 0.9 eV. Three slower ones hadn't ended, and neither search can find a mechanism that wasn't among its routes.", "On our structures, mostly of non-metals, VASP's single points repeated 133 of r²SCAN+rVV10's barriers to 0.008 eV on average (1% of their mean size), and 159 reaction energies to 0.012 eV (1%). A finer k-mesh moved such values by under 0.01 eV on average (under 1%), and by 0.17 eV at most.", "Energies are electronic ones, extrapolated to no smearing, with no zero-point, thermal or entropy terms and no spin–orbit coupling. They hold for this slab and coverage, and the slab's size wasn't varied for this case."], "doubts": ["Some of these results are doubtful; see the notes after them."], "reacting_bonds": {"site_and_mechanism": "at an OH bonded to two Zr, with that group's own hydrogen", "bonds_to_form": ["H124–N127", "Zr125–O118"], "bonds_to_break": ["O118–H124"], "bonds_free_to_break_or_stay": ["Zr125–N127"]}, "outcome": "Two saddles were found on the path. The path's largest rise is from the surface before the step to the products apart.", "values": [{"quantity": "barrier", "definition": "The energy of saddle 2 less that of the surface before the step. It's the path's largest rise from a minimum to a later saddle. The path itself starts 0.20 eV above the latter, and no barrier between those two was calculated.", "eV": {"r²SCAN+rVV10": 0.72, "HSE06-D3(BJ)": 0.69, "rev-vdW-DF2": 0.66, "RPBE": 0.77, "ωB97M-V": 0.88}, "agreement": "The slab's 4 methods with dispersion span 0.22 eV, or 31% of r²SCAN+rVV10's value.", "zero_point_term_to_add_eV": {"r²SCAN+rVV10": -0.1}}, {"quantity": "reverse barrier", "definition": "The energy of saddle 2 less that of the path's end. It's the largest such rise on the way back from the path's end.", "eV": {"r²SCAN+rVV10": 0.58, "HSE06-D3(BJ)": 0.54, "rev-vdW-DF2": 0.56, "RPBE": 0.59, "ωB97M-V": 0.68}, "agreement": "The slab's 4 methods with dispersion span 0.14 eV, or 24% of r²SCAN+rVV10's value.", "zero_point_term_to_add_eV": {"r²SCAN+rVV10": -0.2}}, {"quantity": "largest rise", "definition": "Each method's own largest rise from one state to a later one, between the reactants and the products, among the states that it calculated. In r²SCAN+rVV10 it's from the surface before the step to the products apart.", "eV": {"r²SCAN+rVV10": 1.79, "HSE06-D3(BJ)": 1.8, "rev-vdW-DF2": 1.63, "RPBE": 1.09, "ωB97M-V": 1.9}, "agreement": "The slab's 4 methods with dispersion span 0.27 eV, or 15% of r²SCAN+rVV10's value.", "zero_point_term_to_add_eV": {"r²SCAN+rVV10": 0.02}}, {"quantity": "reaction energy", "definition": "The energy of the products apart less that of the surface before the step. It's negative where the step releases energy. The surface after was relaxed from this path's end, and may not be in its lowest form.", "eV": {"r²SCAN+rVV10": 1.79, "HSE06-D3(BJ)": 1.8, "rev-vdW-DF2": 1.63, "RPBE": 1.09, "ωB97M-V": 1.9}, "agreement": "The slab's 4 methods with dispersion agree on the sign, and span 0.27 eV, or 15% of r²SCAN+rVV10's value. RPBE, without dispersion, has the same sign as r²SCAN+rVV10.", "zero_point_term_to_add_eV": {"r²SCAN+rVV10": 0.02}}, {"quantity": "reaction energy to the lowest product found", "definition": "The same equation's energy, to the lowest product of a separate search over sites and conformers, which a learned potential proposed and DFT relaxed. No path to that product was calculated. This case's series take this value. Its route or site, before it relaxed: at an OH bonded to two Zr, with that group's own hydrogen. In it Zr103 is bonded to O82, O107, O111, O117, O114 and O86; O118 is bonded to Zr125 and Zr98; Zr125 is bonded to O119, O118, N127, O117 and O94.", "eV": {"r²SCAN+rVV10": 1.03, "HSE06-D3(BJ)": 1.07, "rev-vdW-DF2": 0.85, "RPBE": -0.2, "ωB97M-V": 1.11}, "agreement": "The slab's 4 methods with dispersion agree on the sign, and span 0.26 eV, or 25% of r²SCAN+rVV10's value. RPBE, without dispersion, has the opposite sign to r²SCAN+rVV10."}, {"quantity": "reaction energy before anything leaves", "definition": "The energy of the path's end less that of the surface before the step.", "eV": {"r²SCAN+rVV10": 0.14, "HSE06-D3(BJ)": 0.15, "rev-vdW-DF2": 0.11, "RPBE": 0.18, "ωB97M-V": 0.2}, "agreement": "The slab's 4 methods with dispersion agree on the sign, and span 0.09 eV, or 64% of r²SCAN+rVV10's value. RPBE, without dispersion, has the same sign as r²SCAN+rVV10.", "zero_point_term_to_add_eV": {"r²SCAN+rVV10": 0.09}}, {"quantity": "desorption energy of what leaves", "definition": "The energy of the products apart less that of the path's end. It includes the surface's relaxation afterwards, and no barrier to it was searched for.", "eV": {"r²SCAN+rVV10": 1.64, "HSE06-D3(BJ)": 1.65, "rev-vdW-DF2": 1.53, "RPBE": 0.91, "ωB97M-V": 1.7}, "agreement": "The slab's 4 methods with dispersion agree on the sign, and span 0.17 eV, or 10% of r²SCAN+rVV10's value. RPBE, without dispersion, has the same sign as r²SCAN+rVV10.", "zero_point_term_to_add_eV": {"r²SCAN+rVV10": -0.08}}], "rate_constants": {"about": "log₁₀ of rates in s⁻¹ over one saddle at one site, by harmonic transition-state theory. Each takes its method's energies, and r²SCAN+rVV10's quantum vibrations of the atoms that the zero-point terms cover, with those under 50 cm⁻¹ raised to that. The spread is that of the methods with dispersion. It isn't the whole error, since tunnelling, other paths, anharmonic motion and the other atoms' entropy are left out. None is given where a barrier is too low for the theory, or from a molecule that the method binds by under 3kT. They haven't been checked against measurements, and aren't rates of growth or etching.", "tables": [{"of": "From the surface before the step over saddle 2. The products lie above this saddle, so the whole step can be far slower.", "rates": [{"celsius": 100, "log10_per_second": {"r²SCAN+rVV10": 4.2, "HSE06-D3(BJ)": 4.6, "rev-vdW-DF2": 5.0, "RPBE": 3.5, "ωB97M-V": 2.0}, "spread_in_decades": 3.0}, {"celsius": 200, "log10_per_second": {"r²SCAN+rVV10": 6.0, "HSE06-D3(BJ)": 6.3, "rev-vdW-DF2": 6.6, "RPBE": 5.5, "ωB97M-V": 4.3}, "spread_in_decades": 2.3}, {"celsius": 300, "log10_per_second": {"r²SCAN+rVV10": 7.1, "HSE06-D3(BJ)": 7.4, "rev-vdW-DF2": 7.6, "RPBE": 6.7, "ωB97M-V": 5.7}, "spread_in_decades": 1.9}, {"celsius": 400, "log10_per_second": {"r²SCAN+rVV10": 7.9, "HSE06-D3(BJ)": 8.2, "rev-vdW-DF2": 8.4, "RPBE": 7.6, "ωB97M-V": 6.8}, "spread_in_decades": 1.6}]}, {"of": "Backwards from the path's end over saddle 2. The molecule can desorb instead, so this doesn't rank gases by how readily they react.", "rates": [{"celsius": 100, "log10_per_second": {"r²SCAN+rVV10": 7.7, "HSE06-D3(BJ)": 8.2, "rev-vdW-DF2": 8.0, "RPBE": 7.6, "ωB97M-V": 6.4}, "spread_in_decades": 1.8}, {"celsius": 200, "log10_per_second": {"r²SCAN+rVV10": 8.9, "HSE06-D3(BJ)": 9.3, "rev-vdW-DF2": 9.1, "RPBE": 8.8, "ωB97M-V": 7.9}, "spread_in_decades": 1.4}, {"celsius": 300, "log10_per_second": {"r²SCAN+rVV10": 9.7, "HSE06-D3(BJ)": 10.0, "rev-vdW-DF2": 9.9, "RPBE": 9.6, "ωB97M-V": 8.8}, "spread_in_decades": 1.2}, {"celsius": 400, "log10_per_second": {"r²SCAN+rVV10": 10.2, "HSE06-D3(BJ)": 10.5, "rev-vdW-DF2": 10.4, "RPBE": 10.2, "ωB97M-V": 9.5}, "spread_in_decades": 1.0}]}]}, "states": {"about": "All of these are r²SCAN+rVV10's, unless a key names another method. An atom's number is its place in the cell, and a bonded neighbour is any atom within about 1.3 times the sum of the covalent radii, which at a saddle can be a mere contact. Energies count from the surface before the step, with any arriving gas far away. An imaginary wavenumber is from DFT's curvature along a direction that the optimiser's model gave, so its size is a lower limit. A slab's gap and edges are those of the whole thin slab at its k-points, surface states and underside included, so they aren't the material's own. Where a molecule has no bound empty level, its LUMO is a state of its box. The dipole is the whole cell's, and is positive where its positive end is on top.", "in_order": [{"state": "the surface before the step", "is": "a minimum", "energy_eV": 0.0, "lengths_Å": {"H124–N127": 3.09, "Zr125–O118": 2.32, "O118–H124": 0.96, "Zr125–N127": 2.05}, "bonded_neighbours_Å": {"O118": "H124 0.96, Zr98 2.23, Zr125 2.32", "H124": "O118 0.96", "Zr125": "O119 1.90, O117 2.05, O118 2.32, N127 2.05, N136 2.36", "N127": "C128 1.45, C126 1.45, Zr125 2.05"}, "bader_charges_e": {"O118": -1.3, "H124": 0.56, "Zr125": 2.5, "N127": -1.25}, "gap_eV": {"r²SCAN+rVV10": 3.16, "HSE06-D3(BJ)": 4.14}, "band_edges_from_the_vacuum_eV": {"r²SCAN+rVV10": {"highest_filled": -5.13, "lowest_empty": -1.97}, "HSE06-D3(BJ)": {"highest_filled": -5.73, "lowest_empty": -1.59}}, "dipole_e_Å": 0.1}, {"state": "the path's start", "is": "a minimum", "energy_eV": 0.2, "lengths_Å": {"H124–N127": 3.84, "Zr125–O118": 4.02, "O118–H124": 0.96, "Zr125–N127": 2.04}, "other_bonds_since_the_reactants": "O94–Zr125 formed"}, {"state": "saddle 1", "is": "a saddle", "energy_eV": 0.35, "lengths_Å": {"H124–N127": 3.38, "Zr125–O118": 3.08, "O118–H124": 0.96, "Zr125–N127": 2.04}, "angles_deg": {"O118–H124–N127": 76, "Zr125–N127–H124": 82, "H124–O118–Zr125": 123, "N127–Zr125–O118": 77}, "imaginary_wavenumber_per_cm": 71, "bonded_neighbours_Å": {"O118": "H124 0.96, Zr98 2.03", "H124": "O118 0.96", "Zr125": "O119 1.92, O117 2.06, O94 2.41, N127 2.04, N136 2.29", "N127": "C126 1.45, C128 1.45, Zr125 2.04"}, "bader_charges_e": {"O118": -1.25, "H124": 0.56, "Zr125": 2.49, "N127": -1.25}, "gap_eV": {"r²SCAN+rVV10": 2.91, "HSE06-D3(BJ)": 3.88}, "dipole_e_Å": -0.09, "other_bonds_since_the_reactants": "O94–Zr125 formed"}, {"state": "intermediate 1", "is": "a minimum", "energy_eV": 0.0, "lengths_Å": {"H124–N127": 3.09, "Zr125–O118": 2.32, "O118–H124": 0.96, "Zr125–N127": 2.05}}, {"state": "saddle 2", "is": "a saddle", "energy_eV": 0.72, "lengths_Å": {"H124–N127": 1.37, "Zr125–O118": 2.3, "O118–H124": 1.16, "Zr125–N127": 2.2}, "angles_deg": {"O118–H124–N127": 148, "Zr125–N127–H124": 73, "H124–O118–Zr125": 72, "N127–Zr125–O118": 66}, "imaginary_wavenumber_per_cm": 954, "bonded_neighbours_Å": {"O118": "H124 1.16, Zr98 2.05, Zr125 2.30", "H124": "O118 1.16, Zr125 2.24", "Zr125": "O119 1.89, O117 2.05, O118 2.30, O94 2.30, N127 2.20, N136 2.38, H124 2.24", "N127": "C128 1.45, C126 1.46, Zr125 2.20"}, "bader_charges_e": {"O118": -1.32, "H124": 0.56, "Zr125": 2.52, "N127": -1.25}, "gap_eV": {"r²SCAN+rVV10": 3.41, "HSE06-D3(BJ)": 4.43}, "dipole_e_Å": 0.08, "other_bonds_since_the_reactants": "O94–Zr125 formed"}, {"state": "the path's end", "is": "a minimum", "energy_eV": 0.14, "lengths_Å": {"H124–N127": 1.02, "Zr125–O118": 2.07, "O118–H124": 2.35, "Zr125–N127": 2.36}, "bonded_neighbours_Å": {"O118": "Zr98 2.02, Zr125 2.07", "H124": "N127 1.02", "Zr125": "O119 1.89, O117 2.05, O118 2.07, O94 2.27, N127 2.36, N136 2.54", "N127": "H124 1.02, C128 1.47, C126 1.47, Zr125 2.36"}, "bader_charges_e": {"O118": -1.29, "H124": 0.41, "Zr125": 2.52, "N127": -1.13}, "gap_eV": {"r²SCAN+rVV10": 3.29, "HSE06-D3(BJ)": 4.3}, "dipole_e_Å": 0.53, "other_bonds_since_the_reactants": "O94–Zr125 formed"}, {"state": "the surface after the step", "is": "a minimum", "lengths_Å": {"Zr125–O118": 2.01}, "bonded_neighbours_Å": {"O118": "Zr125 2.01, Zr98 2.05", "Zr125": "O119 1.89, O118 2.01, O117 2.06, O94 2.17, N136 2.52"}, "bader_charges_e": {"O118": -1.28, "Zr125": 2.49}, "gap_eV": {"r²SCAN+rVV10": 3.2, "HSE06-D3(BJ)": 4.22}, "band_edges_from_the_vacuum_eV": {"r²SCAN+rVV10": {"highest_filled": -5.31, "lowest_empty": -2.11}, "HSE06-D3(BJ)": {"highest_filled": -5.93, "lowest_empty": -1.71}}, "dipole_e_Å": 0.0, "other_bonds_since_the_reactants": "O94–Zr125 formed"}, {"state": "the leaving gas", "is": "a molecule of C₂H₇N", "lengths_Å": {"H124–N127": 1.01}, "bonded_neighbours_Å": {"H124": "N127 1.01", "N127": "H124 1.01, C126 1.45, C128 1.45"}, "bader_charges_e": {"H124": 0.34, "N127": -1.03}, "homo_lumo_gap_eV": {"r²SCAN+rVV10": 5.15, "HSE06-D3(BJ)": 5.61}}]}, "structures": {"about": "Positions in Å of the reacting groups and the atoms that hold them, with the vacuum along +z. The slab is periodic in its plane, so two bonded atoms may be printed a cell apart. The minima and saddles are r²SCAN+rVV10's.", "the path's start": "O94 -4.74 11.32 14.81; Zr98 -3.70 9.41 14.44; O107 -7.27 12.86 14.93; O117 -4.49 13.79 15.61; O118 -3.85 8.77 16.37; O119 -6.70 10.90 16.64; H124 -3.02 8.73 16.85; Zr125 -5.50 12.41 16.76; C126 -3.14 12.97 18.68; N127 -4.22 12.07 18.32; C128 -4.22 10.87 19.14; H129 -3.24 13.33 19.71; H130 -2.16 12.47 18.60; H131 -3.12 13.84 18.02; H132 -3.26 10.34 19.06; H133 -5.01 10.19 18.81; H134 -4.38 11.11 20.20; N136 -6.60 14.38 17.05", "saddle 1": "O94 -4.79 11.36 14.64; Zr98 -3.67 9.46 14.45; O107 -7.29 12.84 14.86; O117 -4.43 13.76 15.62; O118 -3.72 9.69 16.47; O119 -6.65 10.94 16.62; H124 -2.91 9.51 16.95; Zr125 -5.31 12.31 16.79; C126 -3.19 13.06 18.90; N127 -4.27 12.17 18.53; C128 -4.39 11.06 19.45; H129 -3.36 13.53 19.88; H130 -2.23 12.53 18.96; H131 -3.07 13.86 18.16; H132 -3.46 10.48 19.51; H133 -5.19 10.38 19.13; H134 -4.63 11.40 20.47; N136 -6.54 14.23 17.05", "saddle 2": "O94 -4.85 11.40 14.44; Zr98 -3.64 9.53 14.49; O107 -7.32 12.83 14.84; O117 -4.35 13.71 15.58; O118 -3.47 10.42 16.32; O119 -6.55 10.95 16.58; H124 -3.42 10.77 17.44; Zr125 -5.03 12.08 16.63; C126 -2.72 12.56 18.70; N127 -3.81 11.65 18.41; C128 -4.36 11.02 19.61; H129 -3.04 13.40 19.34; H130 -1.90 12.05 19.22; H131 -2.32 12.98 17.77; H132 -3.59 10.45 20.15; H133 -5.16 10.33 19.33; H134 -4.77 11.76 20.30; N136 -6.34 14.03 17.08", "the path's end": "O94 -4.86 11.40 14.38; Zr98 -3.65 9.55 14.52; O107 -7.34 12.83 14.86; O117 -4.32 13.66 15.58; O118 -3.51 10.46 16.32; O119 -6.50 10.94 16.57; H124 -3.52 10.96 18.61; Zr125 -4.90 11.96 16.58; C126 -2.80 12.86 18.76; N127 -3.91 11.90 18.71; C128 -4.79 11.97 19.89; H129 -3.20 13.87 18.80; H130 -2.17 12.70 19.65; H131 -2.19 12.75 17.86; H132 -4.23 11.83 20.82; H133 -5.56 11.20 19.81; H134 -5.28 12.94 19.91; N136 -6.28 14.03 17.10"}, "notes_on_the_results": {"doubts": ["The search met a form of the surface 0.28 eV below the one that it began from, and energies count from the lower. A state that doesn't share that form may be too high by about as much.", "This path's product lies 0.8 eV above the lowest that was found in r²SCAN+rVV10, so the rise to it is this path's alone, and the step's may be far lower."]}, "run_times": ["search for the lowest product with the learned potential PET-MAD and D3(BJ), 3 runs (143 to 163 atoms): 641 to 948 s each on 16 vCPUs (AMD EPYC, Intel Xeon).", "first guesses at the step's saddles with the learned potential PET-MAD and D3(BJ), 3 runs (143 to 163 atoms): 790 to 1,084 s each on 16 vCPUs (AMD EPYC).", "relaxations with a learned potential, and not DFT, 3 runs (133 to 153 atoms): 14 to 68 s each on one shared H100.", "checks of the proposed structures with the learned potential PET-MAD and D3(BJ), 4 runs (143 to 163 atoms): 56 to 147 s each on 8 vCPUs (AMD EPYC, Intel Xeon).", "r²SCAN+rVV10 relaxation in our DFT code, with the learned potential PET-MAD choosing the steps, 14 runs (126 to 153 atoms): 38 to 174 s each on 16 vCPUs (AMD EPYC, Intel Xeon).", "r²SCAN+rVV10 single point in our DFT code, with a search for lower electronic states, 20 runs (126 to 153 atoms): 76 to 251 s each on 16 vCPUs (AMD EPYC, Intel Xeon).", "r²SCAN+rVV10 relaxation of a molecule in our DFT code, with the learned potential PET-MAD choosing the steps (37 atoms): 56 s on 16 vCPUs (AMD EPYC).", "r²SCAN+rVV10 single point of a molecule in our DFT code, with a search for lower electronic states (37 atoms): 48 s on 16 vCPUs (AMD EPYC).", "relaxations with the learned potential PET-MAD and D3(BJ), 2 runs (143 to 153 atoms): 143 to 228 s each on 16 vCPUs (AMD EPYC, Intel Xeon).", "search for the step's paths with the learned potential PET-MAD and D3(BJ) (143 atoms): 4,300 s on 16 vCPUs (AMD EPYC).", "searches for saddles and their ends with a learned potential, and not DFT, 3 runs (143 atoms): 20 to 401 s each on one shared H100.", "turning groups about their bonds, with no energies: 3 s on 4 vCPUs (AMD EPYC).", "r²SCAN+rVV10 search for saddles and their ends in our DFT code, with the learned potential PET-MAD choosing the steps (143 atoms): 2,978 s on 16 vCPUs (Intel Xeon).", "r²SCAN+rVV10 relaxation of a molecule in our DFT code, with the learned potential PET-MAD choosing the steps, 2 runs (10 atoms): 21 to 55 s each on 8 vCPUs (AMD EPYC, Intel Xeon).", "r²SCAN+rVV10 single point of a molecule in our DFT code, with a search for lower electronic states, 2 runs (10 atoms): 19 to 31 s each on 8 vCPUs (AMD EPYC, Intel Xeon).", "rev-vdW-DF2 single point in our DFT code, with a search for lower electronic states, 2 runs (133 to 143 atoms): 52 to 164 s each on 16 vCPUs (AMD EPYC, Intel Xeon).", "RPBE single point in our DFT code, with a search for lower electronic states, 2 runs (133 to 143 atoms): 40 to 50 s each on 16 vCPUs (AMD EPYC, Intel Xeon 6975P-C).", "HSE06-D3(BJ) single point in our DFT code, with a search for lower electronic states, 2 runs (133 to 143 atoms): 22 to 35 s each on one H100.", "ωB97M-V single point in our DFT code, with a search for lower electronic states, 2 runs (133 to 143 atoms): 42 to 51 s each on one H100.", "rev-vdW-DF2 single point of a molecule in our DFT code, with a search for lower electronic states (10 atoms): 15 s on 8 vCPUs (AMD EPYC).", "RPBE single point of a molecule in our DFT code, with a search for lower electronic states (10 atoms): 8 s on 8 vCPUs (AMD EPYC).", "HSE06-D3(BJ) single point of a molecule in our DFT code, with a search for lower electronic states (10 atoms): 19 s on 8 vCPUs (AMD EPYC).", "ωB97M-V single point of a molecule in our DFT code, with a search for lower electronic states (10 atoms): 45 s on 8 vCPUs (AMD EPYC).", "rev-vdW-DF2 single points on 4 structures in our DFT code, with a search for lower electronic states (143 atoms): 212 s on 16 vCPUs (AMD EPYC).", "RPBE single points on 4 structures in our DFT code, with a search for lower electronic states (143 atoms): 139 s on 16 vCPUs (AMD EPYC).", "HSE06-D3(BJ) single points on 4 structures in our DFT code, with a search for lower electronic states (143 atoms): 75 s on one H100.", "ωB97M-V single points on 4 structures in our DFT code, with a search for lower electronic states (143 atoms): 161 s on one H100.", "r²SCAN+rVV10 force constants by finite differences in our DFT code, 5 runs (133 to 143 atoms): 854 to 3,651 s each on 16 vCPUs (AMD EPYC, Intel Xeon).", "r²SCAN+rVV10 force constants by finite differences in our DFT code (10 atoms): 179 s on 8 vCPUs (AMD EPYC)."]}